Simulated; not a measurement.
{"formula": "Ga4SnO7", "space_group": "Pmn2_1", "property": "point defect", "of": {"defect": "Cr on Ga's site", "site": ["Ga", "4b", 0.2441, 0.681, 0.0185]}, "method": {"name": "HSE06 supercell at one k-point, with the atoms held where r²SCAN left them after a search in PBEsol, and corrected for its size", "program": "VASP 6.6.1, with our DFT code for the band gap and the permittivities, and pydefect 0.10.1 for the correction", "known_error": "Twelve levels of V to Ni in five semiconductors, none an oxide or halide, lay 0.2 eV too near the valence band on average and up to 0.75."}, "notes": ["Only the nearest neighbours are listed, so longer bonds may be left out.", "The remaining notes are on the crystal's structure and ground state.", "The gap in r²SCAN is typically 20 to 30% too narrow, by our tests."], "caution": "Some of these results are doubtful; see the notes after them.", "structure": {"cell": {"a": 12.953, "b": 5.329, "c": 5.065}, "sites": [["Ga", "4b", 0.1195, 0.1704, 0], ["Ga", "4b", 0.2441, 0.681, 0.0185], ["Sn", "2a", 0, 0.6689, 0.3467], ["O", "2a", 0, 0.329, 0.1061], ["O", "4b", 0.1188, 0.8344, 0.0965], ["O", "4b", 0.1425, 0.1784, 0.651], ["O", "4b", 0.2253, 0.3591, 0.1608]], "relaxed_in": "r²SCAN", "starting_structure": "a calculated one from the Alexandria database"}, "values": {"host_band_gap_eV": 3.9, "stable_charges": [1, 0, -1], "further_charges_may_be_stable": true, "transition_levels": [{"charges": "+1/0", "above_valence_band_eV": 1.27, "below_conduction_band_eV": 2.63}, {"charges": "0/-1", "above_valence_band_eV": 3.62, "below_conduction_band_eV": 0.28}]}, "ground_state": {"method": "r²SCAN", "program": "our DFT code", "energy_above_hull_meV_per_atom": 95, "magnetic_order": "none"}, "notes_on_the_results": {"notes": ["Charges from +3 to −1 were calculated, in a supercell of 96 atoms whose images lie 10.7 Å apart. There, at one mean-value k-point, away from Γ, VASP relaxed 32 defect structures with PBEsol, and then, with r²SCAN, the best at each charge that the defect held. A relaxation stops, often at its first step in the second functional, once it is predicted to gain under 4 meV more in the first or 8 meV in the second, and that gain is counted. One that runs out of steps may have up to 50 meV left. The size correction (after Kumagai and Oba) uses a static permittivity of 6.7 to 10.3 by axis. Of two sites it is on the one that is lowest at a charge of +3, by 0.49 eV in PBEsol. Its other charges were started only there, and on another site its levels may differ.", "VASP then ran HSE06 on five of the defect's structures and on the perfect cell, with the atoms held. Those are the states that were stable in r²SCAN or might become so, with any other spin that lay lowest in PBEsol but that neither of the two could hold, and the hybrid hasn't tested any other charge. The valence-band top is the perfect cell's highest level, moved by r²SCAN's step from its k-point to the true top, and the gap of 3.9 eV is HSE06's by our DFT code. These values leave out spin–orbit coupling, which hardly changes the ground state's gap.", "The study in r²SCAN has these doubts. At a charge of +3, but for the move of the valence-band top to HSE06's, holes are bound hardly more deeply than in the perfect crystal, if at all, and may lie on the host. So that charge isn't counted. Whether a charge more positive than +2 is stable isn't known, since that turns on an energy that this method can't give. The hybrid ran only on its structures, so a level beside a charge of +3 isn't settled here either.", "As the Fermi level rises through the gap, the defect's charge goes from +1 to 0, then −1. (+1/0) lies 1.27 eV above the valence-band top and 2.63 eV below the conduction-band bottom. (0/−1) lies 3.62 eV above the valence-band top and 0.28 eV below the conduction-band bottom.", "Counting from the valence-band top, the study from r²SCAN's energies, in the same gap, has (+3/+2) at 0.05 eV; (+2/+1) at 0.38 eV; (+1/0) at 1.56 eV; (0/−1) at 3.68 eV. Not all of that study's levels are settled.", "At a charge of +1, with two unpaired electrons and 96% of the atoms' spin on one Cr, it has 4 O at 1.69 to 1.84 Å, where Ga had 4 O at 1.78 to 1.88 Å. At a charge of 0, with three unpaired electrons and 97% of the atoms' spin on one Cr, it has 5 O at 1.82 to 2.10 Å, where Ga had 4 O at 1.78 to 1.88 Å, and lies 0.5 Å off the site, and one O atom has moved 1.0 Å towards the defect's site. At a charge of −1, with four unpaired electrons and 96% of the atoms' spin on one Cr, it has 5 O at 1.96 to 2.23 Å, where Ga had 4 O at 1.78 to 1.88 Å, and lies 0.6 Å off the site, and one O atom has moved 0.8 Å towards the defect's site.", "At a charge of +2, HSE06 leaves a force of 1.1 eV/Å, net of any in the perfect cell, on an atom of a localised state that misses being stable by 0.02 eV, so that state might gain up to some tenths of an eV by relaxing.", "At a charge of +3 and +1 at least one starting structure didn't settle, or rearranged the whole cell, and is left out. Where Cr has a partly filled d or f shell, its levels are less sure, since its structures and spins come from semilocal functionals, and a hybrid too can misplace such a shell.", "HSE06 often makes so wide a gap too narrow, by a few tenths of an eV or, in the widest, by over 2 eV, so levels may lie further from one edge or both than is given, and one just inside the true gap may be missed."]}, "run_times": {"this_property": ["Our DFT code, r²SCAN single point (24 atoms, 36 k-points): 19 s on 4 vCPUs (AMD EPYC).", "Our DFT code, HSE06 single point with band energies (24 atoms, 18 k-points, bands at 1 k-point): 94 s on 16 vCPUs (AMD EPYC).", "Our DFT code, r²SCAN single point with band energies (24 atoms, 64 k-points, bands at 4 k-points): 26 s on 4 vCPUs (AMD EPYC).", "Our DFT code, r²SCAN DFPT Γ-point phonons, permittivity and Born charges with their ground state (24 atoms, 36 k-points, further k-points of its own for the field's response): 2.2 min on 16 vCPUs (AMD EPYC).", "pydefect, finite-size charge corrections, 33 runs: 2 to 4 s each on 4 vCPUs, summing to 89 s.", "Its runs, timed or not, include those on the perfect crystal, and the semilocal search for the defect's structures."]}}